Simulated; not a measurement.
{"formula": "ZnTe", "space_group": "P-3m1", "property": "band gap", "method": {"name": "HSE06, without phonons or spin–orbit coupling, but for the values that name the coupling", "program": "dft", "known_error": "In our tests on 150 semiconductors to which it gave 1 to 4 eV, HSE06 missed the measured gap by 0.3 eV on average, and was up to about 1 eV too narrow in ionic ones."}, "notes": ["The change that spin–orbit coupling makes to the gap is from HSE06 made self-consistent with it.", "In our tests on 16 gaps under 4 eV, HSE06 with the coupling was 0.2 eV narrower than measured on average, and it can be 1 eV narrower in an ionic crystal."], "structure": {"cell": {"a": 4.269, "c": 7.158}, "sites": [["Zn", "2d", "1/3", "2/3", 0.1275], ["Te", "2d", "1/3", "2/3", 0.7391]], "relaxed_in": "r²SCAN+rVV10", "starting_structure": "a calculated one from the Alexandria database"}, "values": {"band_gap_eV": 1.75, "gap_type": "direct", "valence_top_at": "Γ", "conduction_bottom_at": "Γ", "least_direct_gap_eV": 1.75, "band_gap_with_spin_orbit_eV": 1.43, "least_direct_gap_with_spin_orbit_eV": 1.43}, "measured": ["Measured on ZnTe (phase not stated): band gap 2.26 eV (300 K, direct; zincblende and wurtzite not distinguished).", "Measured on ZnTe (F-43m): band gap 2.26 eV.", "Measured on ZnTe (F-43m): band gap 2.26 eV (bulk).", "Measured on ZnTe (cubic, F-43m): band gap 2.28 eV (300 K, direct).", "Measured on ZnTe (cubic, F-43m): band gap 2.25 eV (300 K).", "Measured on ZnTe (cubic, F-43m): band gap 2.26 eV (300 K)."], "ground_state": {"method": "r²SCAN+rVV10", "program": "dft", "energy_above_hull_meV_per_atom": 106, "band_gap_eV": 1.25, "band_gap_with_spin_orbit_eV": 0.97, "magnetic_order": "none"}, "notes_on_the_results": {"notes": ["The remaining notes are on the crystal's structure and ground state.", "The crystal lies 106 meV per atom above another structure of this formula, a measured one (COD 1540181) in space group F-43m."]}, "run_times": {"this_property": ["HSE06 single point, 2 runs (4 atoms): 4 s (36 k-points) and 11 s (196 k-points) on 16 vCPUs (AMD EPYC).", "HSE06+SOC single point (4 atoms, 36 k-points): 11 s on 16 vCPUs (AMD EPYC).", "Together these used 6.9 vCPU-minutes."]}}